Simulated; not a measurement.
{"film": "amorphous In–Ga–Zn oxide (In:Ga:Zn = 3:1:2)", "defect": "a doubly ionised oxygen vacancy", "series": "Oxygen vacancies in whole cells of amorphous In–Ga–Zn oxides, from film to film", "method": "Plane-wave PAW DFT in our DFT code, at the one k-point (¼, ¼, ¼) and at the film's own fixed lattice. r²SCAN found the structures, with the middle of a smooth cutoff at 330 eV in the searches and then at 540 eV. HSE06, DD-PBE0 and HISS are single points at those structures, at 510 eV. DD-PBE0 has 1/ε∞ = 0.26 of exact exchange, by the film's calculated ε∞, and HISS is a double range-separated hybrid. An even number of electrons was relaxed without spin, and then tested for a lower magnetic state in r²SCAN, but not in the hybrids. \"HSE06, relaxed\" has each structure converged again in HSE06. The search alone was at the k-point (½, ½, ½). A site is named by the metals about its O in the perfect film. A vacancy's site is the O's place that is left over when all O are matched to those by the least movement. The vacancy was relaxed at every O, and again with each near O halfway into it. Further starts came from a learned potential, which relaxed nine hard shakes at every O, and annealed the 16 lowest sites for 16 ps at up to 900 K. The neutral vacancy was relaxed at every O and about the lowest ionised forms, with metals drawn together, but had no anneal of its own, which may raise the level. A neutral form counts only if it keeps its electrons, though one that gives them to the conduction band may lie lower. A minimum or a hop wasn't kept if its atoms that move over 0.5 Å (16 or more, for a neutral form) form a chain across the cell, and so join their own images. A glass can relax for good when it's disturbed. So at low or limiting minima the defect was undone and the film relaxed, and any gain of over 0.05 eV was added back there, and at each minimum that is nearer to that film than to the first. That test can miss a gain, so a low site may still owe some of its depth to one. It can also find a gain that a form hadn't taken, which puts that form too high. A vacancy's O was put back in its own place and in other holes, 24 of them for the lowest sites. A minimum's chain across the cell was counted from the first film. But once the search had ended, up to two refused minima of charge +2 were tested further, if they lay over 0.05 eV under the lowest and had no chain as counted from a film that had relaxed for good. Each was kept if it stayed that low after more tests for a gain, and also after allowing for its change against plain vacancies in a cell four times as large. A gain that those tests found was also added back at any kept minimum that is nearer to its film than to every earlier one. The table's energies are r²SCAN single points at 540 eV on the search's structures. An O's lowest minimum may also be one that the search for hops came upon, and the low sites were searched hardest. The cell's lowest were relaxed again at 540 eV. A linear fit of ours, of the hybrids' energies to interatomic distances, then picked any further minima of charge +2 that a hybrid might put under the lowest, and up to three of those were converged too. One was passed over if it lay in another relaxed film, or if its own or a neighbour's undoing showed a gain in r²SCAN, or by that fit one of over half its depth in a hybrid. No value is the fit's. A formation energy has the Fermi level at the same method's conduction edge, with the atoms at rest, counts O from ½O₂ and H from ½H₂, and has Kumagai and Oba's correction for a charge's images, as the mean over the cell's converged structures at that charge. The level is the Fermi level at which the lowest forms that were found at the two charges tie, wherever they lie in the cell. It's counted from that edge, so one in the gap is negative. Lengths, charges and harmonic wavenumbers are r²SCAN's. In, Ga and Zn count as bonded to O within 2.65, 2.35 and 2.5 Å, and to H within 2.45, 2.2 and 2.25. A bond to O is broken or made if it passes that by 0.15 Å on both sides.", "film's_making": "The film is modelled by 7 cubic, periodic and stoichiometric cells of 168 atoms, with no surface and no hydrogen of their own. A learned potential cooled each from a melt, at 10 K/ps from 1,900 to 700 K, at no pressure. 1 more of this film's cells was dropped for beginning to crystallise. r²SCAN relaxed the cells to zero pressure, though a cube keeps a shear stress of about 1 GPa, and aged them: it put a vacancy (neutral, and +2) or a proton at each O, or a hydride beside each metal atom, relaxed, undid that and relaxed again, and kept any form that was over 0.04 eV lower with no O–O or metal–metal bond. A wider search can still find lower ones. A sputtered or ALD film isn't made so, and its structure may differ.", "known_errors": "In six cells of different compositions, r²SCAN's search for the ionised vacancy went on with more starts at every O, about 65% more hops and a longer anneal at 1,000 K, which lowered the lowest site in two, by 0.05 and 0.15 eV (2 and 10% of the long-range barrier). None of those cells was of lowered density. A minimum that is nearer to several relaxed films than to the first takes the greatest of their gains, which may be too much. At the search's own sites every method takes r²SCAN's gain, which the lowest has in about a third of the cells. Some of a site's depth in a hybrid may be a gain of the film's that r²SCAN lacks. The remaining tests were of defects at single sites in such films. Forms in five compositions were relaxed again in cells eight times as large, in r²SCAN at the lower cutoff and with no new search. Some bare vacancies then gave their electrons to the band, and fell by 0.4 to 1.5 eV (30% of r²SCAN's gap or more), so the small cell can hold forms that a film wouldn't. They were all three neutral ones whose filled level lay within 0.3 eV of the conduction edge, three of 13 from there to 0.7, and seven of nine at +1 within 0.6, but none of 13 deeper forms. With electrons kept at the defect, 39 levels moved by 0.05 eV (root mean square; 4% of that gap), and 81 formation energies by 0.06, but 20 others, in which more than five atoms move over 0.5 Å, by 0.18 (15%). At the same structures, 16 r²SCAN levels differed in VASP by 0.04 eV, and 40 formation energies by 0.07 (root mean squares; 3 and 5% of the gap). From each method's conduction edge, 29 levels lay on average 0.57 eV higher in r²SCAN than in the RPA with G₀W₀'s edge, and 0.40 higher in HSE06 (19 and 14% of G₀W₀'s gap). DD-PBE0's and HISS's differed from the RPA's by 2 and 5% of it (root mean squares), though their gaps are 17% wider.", "lab_check": "We found no measured thermodynamic level or formation energy of this defect in an amorphous film, so those and their trends with composition are unchecked. In crystalline ZnO, each method makes the vacancy deep, with no stable +1 charge, as is observed. Its filled level's depth there was 32% (1.0 eV) less than its absorption peak's energy in HSE06, which misses our bar of 0.8 eV, and 9 to 11% less in DD-PBE0 and HISS. With no bar set, 53 neutral vacancies' filled levels in amorphous InGaZnO₄ were compared with the mean optical depths of states in two sorts of transistor, which were put down to vacancies only by comparison with DFT. On average HSE06's were 17 and 31% too shallow, DD-PBE0's 36 and 13% too deep, and HISS's within 15%. HSE06's gap of amorphous InGaZnO₄ is 21% under measured ones, and DD-PBE0's and HISS's are 8 to 9% over.", "cell": {"name": "cell 2", "atoms": "In36 Ga12 Zn24 O96", "side_Å": 12.87, "film's_density_g/cm³": 6.19, "defects_per_cm³": "5e+20"}, "table_in_r²SCAN": {"columns": "the O that was taken out and its metals; after a plain relaxation, the O whose place is vacant, the furthest move of an atom in Å and the energy; and the energy of the lowest minimum that was found with the first O's place vacant. Energies are in eV, over the table's lowest.", "rows": ["72 In2Zn2 88 2.8 0.48 none", "73 Ga2Zn2 133 2.6 0.77 2.53", "74 InZn3 74 0.8 2.24 1.83", "75 In3Ga 75 0.8 0.84 0.84", "76 In2Ga 76 1.0 0.59 0.56", "77 InGaZn2 77 0.4 1.81 0.42", "78 In2Ga 78 1.2 1.30 1.30", "79 InGaZn 79 1.6 0.72 0.20", "80 In2Zn2 80 0.7 1.55 1.55", "81 In3Zn 81 0.5 2.49 2.38", "82 In4 82 0.5 1.63 1.63", "83 In2Zn2 83 0.9 2.23 1.92", "84 In2Zn2 84 0.9 1.57 1.43", "85 InGaZn 85 0.7 1.45 1.22", "86 InGa2 86 1.1 1.77 1.69", "87 In2GaZn 140 1.4 0.79 0.64", "88 In3Zn 88 1.0 0.48 0.23", "89 In3Zn 89 0.7 0.78 0.72", "90 In3Zn 90 0.8 1.87 1.65", "91 InGaZn2 91 1.2 2.01 1.52", "92 In2GaZn 92 1.0 1.76 1.63", "93 In2GaZn 93 0.8 0.86 0.49", "94 In2Zn2 94 0.8 2.10 2.04", "95 In3 95 0.9 1.82 1.82", "96 InGaZn 96 0.9 1.74 1.41", "97 In3Zn 139 2.9 0.78 none", "98 In2Zn 88 2.4 0.48 0.96", "99 In2GaZn 99 0.7 2.58 2.23", "100 In2GaZn 100 2.3 2.38 2.38", "101 Ga2Zn 101 1.6 0.47 0.30", "102 In2Zn 102 0.8 1.22 1.22", "103 In2Zn 103 0.6 2.81 2.81", "104 InGaZn2 104 1.2 2.46 2.46", "105 In2Zn 105 0.9 1.89 1.77", "106 In4 149 2.4 0.20 0.42", "107 In2Zn2 107 0.6 1.57 1.52", "108 In2Zn 108 0.6 1.61 1.61", "109 In4 109 1.1 1.78 1.78", "110 In3 110 0.6 1.51 0.77", "111 In3Zn 128 2.5 1.97 none", "112 In4 112 1.2 1.55 1.46", "113 In2Ga 113 0.5 1.71 1.71", "114 In2Zn 88 2.9 0.48 1.50", "115 In3Zn 115 0.3 2.09 1.58", "116 In2Zn2 116 0.6 1.96 1.96", "117 In2GaZn 117 0.8 1.42 0.90", "118 In2Zn2 118 0.8 1.75 1.69", "119 InGa2Zn 144 2.5 0.70 1.39", "120 In3Ga 120 0.5 1.56 1.47", "121 In2Zn2 149 2.6 0.20 none", "122 InGaZn2 122 1.0 2.03 1.85", "123 In3Zn 123 0.6 1.76 1.76", "124 InZn3 124 0.7 2.20 1.85", "125 In2Zn2 125 1.3 1.41 1.41", "126 In2Zn 126 1.1 1.46 1.46", "127 In3 127 0.5 1.54 1.52", "128 In3Zn 128 0.8 1.97 1.97", "129 In3Zn 129 0.7 1.98 1.98", "130 In2Ga 130 0.5 1.53 1.53", "131 In3Ga 131 1.3 1.05 1.03", "132 In2GaZn 132 0.9 1.41 1.41", "133 InGa3 133 0.6 0.77 0.52", "134 InZn3 88 2.4 0.48 0.40", "135 InGaZn2 149 2.5 0.31 1.72", "136 In2Zn2 136 0.7 1.42 1.40", "137 In2Ga 137 1.1 1.75 1.41", "138 In2Ga2 138 0.9 1.43 1.15", "139 In3 139 0.7 0.78 0.78", "140 InGa2Zn 140 1.5 0.75 0.75", "141 In3Zn 141 1.4 1.89 1.89", "142 In3Zn 142 0.6 1.96 1.96", "143 In3Zn 143 1.3 0.89 0.73", "144 In2Ga 144 0.8 1.12 0.47", "145 In2Ga 145 0.9 1.30 0.69", "146 InZn2 146 0.6 2.23 2.05", "147 In2Zn2 147 0.7 1.56 1.56", "148 In2GaZn 144 2.5 1.53 1.08", "149 GaZn3 149 0.7 0.20 0.00", "150 InGa2Zn 150 1.2 1.08 0.68", "151 InGaZn 151 0.7 1.94 1.94", "152 In3Zn 152 1.1 2.30 2.30", "153 In2Ga 153 1.1 1.65 1.65", "154 In2Zn 154 1.4 1.77 1.77", "155 In2GaZn 155 0.6 2.34 2.32", "156 In4 156 0.9 2.08 2.08", "157 InZn3 157 1.3 1.88 1.59", "158 In2Ga 139 2.6 1.48 2.13", "159 In2Ga 159 1.3 0.97 0.93", "160 In2Zn2 160 1.0 0.48 0.48", "161 In3Zn 161 0.6 1.52 0.97", "162 InGaZn2 162 1.4 0.68 0.41", "163 InGaZn2 163 1.1 1.98 1.93", "164 InGaZn 164 1.0 1.60 1.60", "165 In2Ga 165 0.8 1.40 1.12", "166 In2Ga 166 0.8 3.38 3.38", "167 In3Ga 167 1.3 1.76 1.76"], "after_a_plain_relaxation": {"mean_eV": 1.48, "standard_deviation_eV": 0.64, "mean_by_metals_eV": {"InGa2Zn": "0.84 at 3 sites", "In3Ga": "1.30 at 4 sites", "In2Zn2": "1.41 at 13 sites", "In3": "1.41 at 4 sites", "In4": "1.45 at 5 sites", "In2Zn": "1.47 at 8 sites", "InGaZn": "1.49 at 5 sites", "In2Ga": "1.52 at 12 sites", "InGaZn2": "1.61 at 7 sites", "In3Zn": "1.65 at 15 sites", "In2GaZn": "1.67 at 9 sites", "InZn3": "1.70 at 4 sites"}}}, "cell's_gap_eV": {"r²SCAN": 1.08, "HSE06": 2.16, "DD-PBE0": 2.94, "HISS": 3.06, "HSE06, relaxed": 2.2}, "lowest_at_charge_+2": [{"site": "O 149 (GaZn3)", "its_metals_in_the_perfect_film_(and_how_many_O_each_has)": "Zn at 1.97 Å (4 O), Zn at 1.99 Å (5 O), Zn at 2.00 Å (4 O), Ga at 2.04 Å (5 O)", "film's_change": {"furthest_move": "Zn by 1.83 Å", "move_over_0.5_Å": "3 Zn, 3 O and 3 In", "bonds_broken": "3 In–O and 6 Zn–O", "bonds_made": "5 In–O, 1 Ga–O and 9 Zn–O"}, "atoms_within_3.5_Å_xyz": "O 0.21 -1.62 -0.83; Zn -1.76 -0.95 -0.57; Zn 1.40 -1.59 0.74; Ga -0.90 1.56 1.43; Zn 1.82 1.33 -0.49; O -0.26 2.41 -0.07; O -2.25 0.38 0.84; O 0.34 0.60 2.38; O 2.73 -0.28 0.16; In 0.44 -0.70 -2.78; O 1.39 1.12 -2.40; O -1.62 -0.90 -2.65; O 0.41 -2.33 2.24", "formation_energy_eV": {"r²SCAN": 1.33, "HSE06": 1.57, "DD-PBE0": 2.29, "HISS": 2.84, "HSE06, relaxed": 1.7}}, {"site": "O 149 (GaZn3)", "its_metals_in_the_perfect_film_(and_how_many_O_each_has)": "Zn at 1.97 Å (4 O), Zn at 1.99 Å (5 O), Zn at 2.00 Å (4 O), Ga at 2.04 Å (5 O)", "film's_change": {"furthest_move": "Zn by 1.69 Å", "move_over_0.5_Å": "3 Zn, 3 O and 1 In", "bonds_broken": "3 In–O and 3 Zn–O", "bonds_made": "3 In–O, 1 Ga–O and 6 Zn–O"}, "atoms_within_3.5_Å_xyz": "Zn 1.04 -1.03 1.05; O 0.71 -1.73 -0.89; Ga -0.92 1.54 1.40; O 0.35 0.51 2.29; Zn 1.83 1.43 -0.55; O -0.22 2.40 -0.07; O -2.27 0.35 0.89; Zn -2.21 -0.88 -0.74; O 2.65 -0.15 0.31; In 0.50 -0.65 -2.86; O 1.43 1.18 -2.42; O -1.51 -0.94 -2.68; O 0.38 -2.27 2.35; O -2.02 -2.78 -0.08", "formation_energy_eV": {"r²SCAN": 1.33, "HSE06": 1.44, "DD-PBE0": 2.16, "HISS": 2.62, "HSE06, relaxed": 1.57}}, {"site": "O 149 (GaZn3)", "its_metals_in_the_perfect_film_(and_how_many_O_each_has)": "Zn at 1.97 Å (4 O), Zn at 1.99 Å (5 O), Zn at 2.00 Å (4 O), Ga at 2.04 Å (5 O)", "film's_change": {"furthest_move": "O by 1.46 Å", "move_over_0.5_Å": "10 O, 3 Ga, 2 Zn and 2 In", "bonds_broken": "5 In–O, 3 Ga–O and 2 Zn–O", "bonds_made": "3 In–O, 3 Ga–O and 4 Zn–O"}, "atoms_within_3.5_Å_xyz": "Zn 0.92 -1.07 1.13; O 0.54 -1.82 -0.77; Zn 1.59 1.37 -0.35; Zn -1.95 -0.86 -0.64; Ga -0.93 1.56 1.56; O -0.25 2.39 0.06; O -2.20 0.37 0.96; O 0.36 0.50 2.37; O 2.51 -0.22 0.40; O 1.41 1.17 -2.26; O -1.43 -1.07 -2.60; In 0.58 -0.65 -3.11; O 0.32 -2.35 2.39; In 2.69 -2.01 -0.92", "formation_energy_eV": {"r²SCAN": 1.49, "HSE06": 1.52, "DD-PBE0": 2.23, "HISS": 2.54, "HSE06, relaxed": 1.63}}], "lowest_at_charge_0,_from_216_starts": [{"site": "O 98 (In2Zn)", "trapped_electrons": {"of_the_highest_filled_level": "In with 4 O has 22% (and gains 0.71 e), Zn with 3 O has 19% (and gains 0.38 e)", "closest_of_those_metals": "In–Zn at 2.58 Å, against 3.19 in the perfect film"}, "film's_change": {"furthest_move": "O by 0.66 Å", "move_over_0.5_Å": "1 O and 1 In", "bonds_broken": "2 In–O and 1 Zn–O", "bonds_made": "2 In–O"}, "atoms_within_3.5_Å_xyz": "Zn 0.41 0.17 1.57; In -1.13 1.20 -0.22; O -0.17 0.74 -2.31; In 0.52 -1.33 -2.36; O 1.35 -2.45 -0.80; O 1.62 -1.49 1.90; O -1.50 -2.02 -1.91; O -0.58 -0.60 3.06; Zn 1.63 1.47 -2.29; O 1.21 1.93 2.23; O -3.13 0.66 -0.79; Ga 1.12 -3.00 0.93; O -0.65 -3.19 1.24", "formation_energy_eV": {"r²SCAN": 2.51, "HSE06": 2.22, "DD-PBE0": 2.24, "HISS": 2.52, "HSE06, relaxed": 2.24}}, {"site": "O 98 (In2Zn)", "trapped_electrons": {"of_the_highest_filled_level": "In with 4 O has 22% (and gains 0.71 e), Zn with 3 O has 19% (and gains 0.38 e)", "closest_of_those_metals": "In–Zn at 2.58 Å, against 3.19 in the perfect film"}, "film's_change": {"furthest_move": "O by 0.66 Å", "move_over_0.5_Å": "1 O and 1 In", "bonds_broken": "2 In–O", "bonds_made": "2 In–O"}, "atoms_within_3.5_Å_xyz": "Zn 0.38 0.17 1.57; In -1.14 1.20 -0.23; O -0.14 0.75 -2.31; In 0.52 -1.32 -2.35; O 1.61 -1.49 1.90; O 1.34 -2.46 -0.80; O -1.50 -1.99 -1.90; O 1.21 1.92 2.22; O -0.59 -0.61 3.06; Zn 1.67 1.51 -2.32; Ga 1.09 -3.00 0.93; O -3.15 0.68 -0.80; O -0.68 -3.16 1.24", "formation_energy_eV": {"r²SCAN": 2.52, "HSE06": 2.27, "DD-PBE0": 2.29, "HISS": 2.62, "HSE06, relaxed": 2.24}}], "level_(+2/0)_from_the_conduction_edge_eV": {"r²SCAN": 0.59, "HSE06": 0.39, "DD-PBE0": 0.04, "HISS": -0.01, "HSE06, relaxed": 0.34}, "methods_agree_on_its_sign": false, "notes": ["In the search, the defect was undone at 58 minima of charge +2, and gains of up to 0.36 eV were added back at 11 of all 576.", "Of the minima that the fit picked, 4 were passed over for a likely gain of the film's, which wasn't added back."], "run_times": ["rough r²SCAN relaxations of a search, in our DFT code, 118 runs (167 atoms): 104 to 3,483 s each on 4 vCPUs (AMD EPYC, Intel Xeon).", "relaxations with a learned potential, and not DFT, 2 runs (167 atoms): 98 to 110 s each on one shared H100.", "anneals by molecular dynamics, and relaxations with a learned potential, and not DFT, 2 runs (167 atoms): 167 to 217 s each on one shared H100.", "r²SCAN single points at the search's sites, with the search for lower states, in our DFT code, 7 runs (167 atoms): 357 to 8,929 s each on 8 vCPUs (AMD EPYC, Intel Xeon).", "r²SCAN relaxation and single point, in our DFT code, 8 runs (167 to 168 atoms): 153 to 688 s each on 8 vCPUs (AMD EPYC, Intel Xeon).", "single points in HSE06, DD-PBE0, HISS, with the search for lower states, in our DFT code, 18 runs (167 atoms): 40 to 57 s each on one H100.", "HSE06 relaxation and single point, in our DFT code, 7 runs (167 atoms): 24 to 31 s each on one H100.", "single points in HSE06, DD-PBE0, HISS, with the search for lower states, in our DFT code (168 atoms): 58 s on one H200.", "HSE06 relaxation and single point, in our DFT code (168 atoms): 33 s on one H200.", "rough r²SCAN relaxations of a search, in our DFT code (168 atoms): 39 s on 8 vCPUs (AMD EPYC).", "single points in r²SCAN, HSE06, DD-PBE0, HISS, with the search for lower states, in our DFT code (168 atoms): 122 s on one H200.", "single points in HSE06, with the search for lower states, in our DFT code (168 atoms): 47 s on one H200.", "the whole cell's rough r²SCAN force constants, by finite differences, in our DFT code, 17 runs (167 atoms): 126 to 259 s each on one H100.", "r²SCAN saddle search and single point, in our DFT code, 11 runs (167 atoms): 183 to 780 s each on 8 vCPUs (AMD EPYC, Intel Xeon).", "HSE06 saddle search and single point, in our DFT code, 11 runs (167 atoms): 28 to 65 s each on one H100.", "the molecule O₂ in each method, in our DFT code (2 atoms): 46 s on one H200."]}